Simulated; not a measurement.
{"formula": "La6Ir2Pt", "space_group": "P-31m", "property": "orbital make-up of the electronic states", "method": {"name": "r²SCAN, with Löwdin's projections of the states", "program": "our DFT code", "known_error": "In our tests on 61 crystals, our DFT code and VASP agreed within 0.05 eV on a centre and 1 point on a share nine times in ten, but another choice of orbitals often changes a share by 10 to 60% of itself, and typically moves a centre by 0.1 eV, or by 0.3 for an early metal's d and 0.7 for a metal's p."}, "notes": ["Our DFT code projects the states on free atoms' orbitals, made orthogonal by Löwdin's method, and our own script averages over energy, so counts and shares are approximate.", "A shell's centre is the mean energy of the middle 80% of its filled states, over all its element's atoms, and its marks are the means around their 10% and 90% points. Its count includes its share of the bonds, so a formally empty shell has one too.", "Energies are from the Fermi level, and states are counted down to −12 eV, or −17 for La 5d. A shell may have gaps between its marks, so its centre is a mean and needn't be a level. Weight in a distant band can pull a mark far out, and the centre too.", "Densities of states are of both spins, and are converged to about 5%, except beside narrow peaks and in dips. Those at the Fermi level are averaged over about 0.1 eV, so beside a steep edge they take in its tail.", "The rest of the states lies in shells that aren't named, such as most elements' outer s, or in no orbital, as between the atoms. Most metals' empty p shells aren't projected on, so their neighbours' counts and shares take in part of that weight.", "The d shell of La is wide enough to take in part of the neighbours' states, so its weight in the filled states and at the Fermi level can be too high.", "The f shell of La is empty in the free atom, so its count is mixed in from other states, and its weight in the filled states and at the Fermi level depends much on the projection.", "These states are calculated without spin–orbit coupling, which would split Ir 5d and Pt 5d."], "values": {"filled_shells": {"La 5d": {"electrons_per_atom": 2.0, "centre_eV": -2.13, "lower_mark_eV": -4.0, "upper_mark_eV": -0.3}, "La 4f": {"electrons_per_atom": 0.2, "centre_eV": -2.38, "lower_mark_eV": -3.8, "upper_mark_eV": -0.3}, "Ir 5d": {"electrons_per_atom": 8.0, "centre_eV": -2.96, "lower_mark_eV": -3.6, "upper_mark_eV": -2.6}, "Pt 5d": {"electrons_per_atom": 8.9, "centre_eV": -3.85, "lower_mark_eV": -4.1, "upper_mark_eV": -3.1}}, "states_at_the_fermi_level_per_eV_per_atom": 0.76, "mean_states_per_eV_per_atom_in_ranges_from_the_fermi_level": {"−1.5 to 0 eV": 0.62, "−0.3 to 0 eV": 0.71, "0 to 0.3 eV": 1.01, "0 to 1.5 eV": 1.6}, "shares_at_the_fermi_level_percent": {"La 5d": 71, "La 4f": 7, "Ir 5d": 3, "Pt 5d": 2, "the rest": 18}, "states_at_the_fermi_level_per_eV_per_atom_of_its_element": {"La 5d": 0.81, "La 4f": 0.077, "Ir 5d": 0.1, "Pt 5d": 0.11}}, "structure": {"cell": {"a": 7.18, "c": 6.828}, "sites": [["La", "6k", 0.3329, 0, 0.2339], ["Ir", "2c", "1/3", "2/3", 0], ["Pt", "1b", 0, 0, 0.5]], "relaxed_in": "r²SCAN", "starting_structure": "a calculated one from the Alexandria database"}, "ground_state": {"method": "r²SCAN", "program": "our DFT code", "energy_above_hull_meV_per_atom": 34, "magnetic_order": "none"}, "notes_on_the_results": {"notes": ["Within 1.5 eV of the Fermi level the density of states, per eV and atom and averaged over about 0.1 eV, is highest (2.01) at +0.55 eV. Within 1.5 eV of the Fermi level it is lowest (0.49) at −0.45 eV."]}, "run_times": {"this_property": ["Our DFT code, r²SCAN single point with density of states (9 atoms, 180 k-points, 1,210-point k-mesh for the density of states): 24 s on 16 vCPUs (AMD EPYC)."]}}